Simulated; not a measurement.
{"formula": "La4PtAgAu2", "space_group": "R-3m", "property": "Mössbauer parameters", "of": {"nucleus": "197Au"}, "method": {"name": "r²SCAN", "program": "dft", "known_error": "Those of linear gold(I) were 11 to 38% too small, and those of square-planar gold(III) up to 1.9 mm/s off, most of all where the measured one is near zero."}, "notes": ["Spin–orbit coupling is left out, which can move the gradients at and beside Pt and Au. In our tests it moved some heavy elements' by next to nothing, and Bi's in Bi₂Se₃ by over half.", "The line was fitted to shifts from −1.47 to +2.45 mm/s, so one outside that range may be further off."], "structure": {"cell": {"a": 5.306, "c": 26.001}, "sites": [["La", "6c", 0, 0, 0.1183], ["La", "6c", 0, 0, 0.3681], ["Pt", "3a", 0, 0, 0], ["Ag", "3b", 0, 0, 0.5], ["Au", "6c", 0, 0, 0.2395]], "relaxed_in": "r²SCAN", "starting_structure": "a calculated one from the Alexandria database"}, "values": {"sites": {"Au": {"isomer_shift_mm_per_s": null, "quadrupole_splitting_mm_per_s": 0.38, "Vzz_1e21_V_per_m2": 3.55, "asymmetry": 0, "Vzz_axis": "along c (towards a neighbouring La)"}}}, "ground_state": {"method": "r²SCAN", "program": "dft", "energy_above_hull_meV_per_atom": 60, "magnetic_order": "none"}, "notes_on_the_results": {"notes": ["The parameters are for atoms at rest. Velocities are for the γ ray of 77.3 keV. The splitting has the sign of eQVzz, for the ground level's tabulated quadrupole moment Q of +547 mb (Stone, IAEA, INDC(NDS)-0833, 2021).", "At Au the isomer shift comes out as +6.82 mm/s.", "At Au, a coarser mesh of k-points changes the quadrupole splitting by 0.02 mm/s.", "By Löwdin's projections in the DFT code, Au's d orbitals hold 9.59 electrons, and dxy + dx²−y² − (dxz + dyz)/2 − dz² is 0.00, with z along the axis of Vzz. These counts move charge from anions to cations, so they compare only between sites with like neighbours, and to about 0.03 electron. A positive imbalance makes Vzz more positive, but uneven p orbitals, which aren't counted, often outweigh it.", "The isomer shift is against a source in Pt, from the density at the nucleus by a straight line that is fitted to the measured shifts of 12 sites. It misses those by nearly a fifth of their range, so the shift isn't given as a value."]}, "run_times": {"this_property": ["r²SCAN single point with electric field gradients (8 atoms, 2,048 k-points): 1.7 min on 4 vCPUs (Intel Xeon).", "r²SCAN single point with electric field gradients on a coarser k-mesh as a check (8 atoms, 864 k-points): 43 s on 4 vCPUs (Intel Xeon).", "r²SCAN single point (8 atoms, 500 k-points): 25 s on 4 vCPUs (AMD EPYC).", "Together these used 11 vCPU-minutes."]}}